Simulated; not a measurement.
{"material": "amorphous SiO₂/largely crystalline HfO₂ with an oxide layer of 50% Sr and 50% Ti", "family": "dipole layers between amorphous silica and largely crystalline hafnia", "design": {"dopant": "Sr", "codopant": "Ti", "share": 50}, "added_cations_1e14_per_cm2": {"Sr": 3.63, "Ti": 3.63}, "method": "Learned potentials made this structure. NEP89 quenched the two films, and PET-MAD relaxed them, and then, with every mass set to 25 u, melted the middle of the stack at 5000 K, held it at 3200 K for 4.5 ps, cooled it to 1400 K in 9 ps and then to 100 K, and relaxed it. r²SCAN at 500 eV (PAW, Γ point, dipole correction) then relaxed it for up to 12 steps, towards 0.12 eV/Å. Atoms tagged 0 stayed where the potentials put them, and those tagged 2 moved as one body. The undoped stacks' and crystalline oxides' values were calculated beforehand in the DFT code, with the same PAW files. A threshold shift is the vacuum step of a blank, which is the same stack with a layer of HfO₂, less this stack's.", "check_against_measurements": "This method missed its check: for six elements, differences between mean shifts were 0.32 V off, where 0.25 was allowed and predicting no change gives 0.44. That supports a large change's direction, and not its size. The other quantities are unchecked. Measured with Sr alone, in other stacks: the most negative of five caps of unknown dose (Kirsch et al., Applied Physics Letters, 2008), whose shifts were 0.25 to 0.6 V in size (Sivasubramani et al., VLSI Symposium 2007). Measured with Ti alone, in other stacks: about +0.25 V for 1 nm of its oxide (Maeng et al., Applied Physics Letters 96, 082905, 2010).", "limits": "There is no silicon channel, gate metal or fixed charge, and the layer was put at the interface by hand. The potentials have no explicit long-range electrostatics. PET-MAD's energies favour large dipoles more than r²SCAN's do, so it probably exaggerates differences between layers. The slab's free faces can set its gap. The melt's height is fixed by an assumed volume for each oxide, which the added thickness mostly repeats.", "note": "This is one small glass. Its step scatters from glass to glass by 0.6 to 1.2 V, depending on the layer, so only the mean of many is a prediction. A state's shares are as the DFT code divides it among the atoms, and another division would give other shares.", "zero_of_the_shifts": "The blank only adds HfO₂ to HfO₂, which should shift nothing, yet its vacuum step lies 0.26 ± 0.05 V from that of the stack with no layer, for an unknown cause. So the zero of these shifts is unsure by about that much, and those from the blank were mostly more negative than the measured ones.", "threshold_shift_of_all_cells_V": {"mean": -0.597, "standard_error": 0.075, "cells": 128, "mean_from_the_stack_with_no_layer": -0.332}, "r2SCAN": {"vacuum_step_hafnia_less_silica_eV": -1.598, "slab_gap_eV": 2.646, "highest_filled_state_shares": {"O": 0.95, "Si": 0.04, "Hf": 0.0, "Ti": 0.0, "Sr": 0.01}, "lowest_empty_state_shares": {"O": 0.21, "Si": 0.0, "Hf": 0.02, "Ti": 0.77, "Sr": 0.0}, "threshold_shift_V": 0.322, "largest_force_left_eV_per_angstrom": 0.073, "dopants": {"Sr": {"effective_coordination_number": 5.36, "oxygen_bond_angstrom": 2.551, "share_of_its_oxygens_on_Si": 0.36, "share_of_its_oxygens_on_Hf": 0.64}, "Ti": {"effective_coordination_number": 4.12, "oxygen_bond_angstrom": 1.857, "share_of_its_oxygens_on_Si": 0.14, "share_of_its_oxygens_on_Hf": 0.71}}, "Si_O_Si_bridges": 44, "oxygens_on_one_Si": 8, "O_O_bonds": 0}, "structure_from_the_learned_potentials": {"cell_angstrom": [10.5, 10.5, 29.0], "elements": "O O O O O O Si O Si Si Si O O O O O Si Si Si O O O O O O Si Si Si O O O Si O O O O Si O O O O Si O O O O Si Si O O Si Si O O Si O O O O O Si Si Si Si O O O Si O O O Si O O Hf O O Hf Hf Hf O O O Hf O O O O Hf O O O Hf O O Hf O O O O Hf O Hf O O Hf O O O O O O Hf Hf Hf O Hf Hf O O O Hf Hf O Hf O O O Hf O Hf O O O O O O O O Hf Hf O O Hf Ti O O O Ti O Sr O O O O Sr O O Sr O O Ti Sr Ti", "tags": "01000110010010111010110110011101111010000110111101110000110000011010101022221112112112212212212122211122122221112211111112221112121121212122221111111111111111111111", "positions_angstrom": [[2.609, 7.785, 8.303], [5.811, 6.15, 11.403], [5.663, 5.964, 8.52], [4.306, 8.141, 6.355], [8.296, 1.01, 6.192], [6.607, 8.634, 11.459], [9.414, 1.263, 12.377], [8.242, 5.737, 7.515], [5.286, 4.387, 8.454], [9.224, 4.021, 11.282], [10.488, 8.053, 6.469], [6.395, 3.799, 7.445], [2.995, 10.284, 11.174], [2.153, 3.563, 5.735], [5.395, 3.905, 9.995], [0.908, 9.642, 9.586], [3.005, 1.307, 10.732], [8.825, 5.439, 6.029], [1.232, 8.136, 9.131], [3.838, 4.085, 7.792], [4.152, 1.48, 9.548], [9.889, 3.362, 9.97], [0.274, 1.742, 6.025], [5.756, 3.79, 12.715], [3.706, 3.114, 14.771], [6.728, 1.001, 6.522], [0.624, 3.317, 6.269], [0.905, 1.452, 14.775], [7.761, 6.951, 9.817], [8.623, 9.687, 10.045], [6.477, 1.127, 8.15], [5.383, 0.534, 9.178], [10.245, 5.231, 11.717], [6.241, 0.401, 10.538], [3.286, 2.181, 12.161], [6.797, 8.0, 7.539], [0.915, 3.402, 9.392], [1.538, 8.068, 5.951], [9.853, 0.628, 8.219], [2.889, 5.972, 6.28], [6.051, 10.086, 6.098], [1.193, 5.756, 11.124], [10.203, 0.897, 11.015], [4.785, 4.361, 5.375], [5.05, 1.05, 14.044], [1.781, 2.126, 9.914], [3.674, 1.845, 13.7], [10.024, 10.473, 9.694], [9.567, 6.902, 5.731], [1.633, 4.747, 9.94], [7.43, 10.005, 11.116], [7.154, 7.083, 11.334], [9.976, 4.324, 5.699], [4.895, 9.647, 8.42], [7.15, 6.618, 8.332], [6.222, 2.207, 5.538], [4.691, 3.812, 17.466], [1.146, 7.265, 10.468], [7.487, 4.775, 5.266], [0.604, 3.731, 7.823], [3.409, 4.463, 6.258], [5.507, 8.925, 7.101], [6.265, 3.812, 5.824], [6.1, 4.484, 11.362], [2.302, 5.948, 12.218], [0.049, 7.833, 8.121], [5.784, 2.115, 19.404], [2.859, 7.511, 6.72], [7.728, 4.537, 11.022], [9.984, 9.557, 6.12], [8.1, 0.278, 12.398], [9.77, 0.587, 6.612], [8.843, 3.463, 21.72], [1.85, 8.714, 21.727], [7.093, 10.128, 22.205], [3.593, 1.068, 23.734], [0.042, 4.815, 20.052], [3.104, 2.897, 16.815], [1.49, 3.298, 19.559], [5.345, 2.215, 23.308], [1.109, 2.999, 15.221], [3.714, 6.288, 16.337], [3.598, 8.759, 23.685], [8.748, 9.013, 19.574], [3.727, 0.882, 16.678], [1.846, 5.992, 21.917], [7.096, 6.319, 23.729], [4.137, 7.091, 13.791], [7.094, 4.878, 22.204], [1.845, 3.464, 21.723], [8.763, 4.748, 17.78], [5.348, 3.461, 21.721], [3.594, 10.127, 22.209], [2.932, 2.058, 18.726], [8.844, 8.712, 21.723], [5.332, 4.044, 19.447], [0.096, 6.318, 23.732], [5.343, 0.741, 21.92], [7.095, 1.069, 23.73], [3.522, 7.362, 19.876], [0.095, 7.327, 16.663], [9.54, 7.452, 18.44], [8.844, 2.216, 23.305], [3.596, 3.51, 23.679], [3.605, 10.061, 20.062], [1.847, 7.463, 23.309], [1.845, 0.742, 21.919], [0.094, 1.07, 23.732], [3.597, 6.317, 23.73], [3.422, 4.563, 19.998], [8.985, 7.77, 15.564], [6.238, 0.896, 17.077], [0.095, 10.129, 22.208], [3.595, 4.878, 22.204], [8.796, 5.747, 19.397], [10.329, 1.008, 13.682], [4.729, 0.655, 18.576], [3.261, 5.984, 18.268], [7.194, 4.6, 20.074], [7.456, 7.361, 19.787], [1.81, 9.94, 17.979], [5.346, 7.464, 23.305], [1.845, 2.215, 23.307], [0.094, 8.76, 23.683], [5.502, 7.961, 19.667], [5.292, 6.089, 18.751], [0.384, 1.634, 19.97], [8.845, 0.739, 21.917], [2.074, 8.733, 19.62], [5.343, 8.712, 21.721], [5.441, 10.426, 15.632], [0.727, 0.621, 16.161], [5.346, 5.99, 21.915], [0.184, 9.545, 20.068], [7.092, 8.761, 23.68], [2.006, 4.373, 17.767], [7.095, 3.512, 23.682], [0.167, 2.567, 17.844], [0.092, 3.511, 23.679], [0.095, 4.879, 22.205], [8.846, 7.464, 23.308], [8.846, 5.991, 21.918], [6.383, 8.779, 14.869], [9.976, 3.857, 16.412], [7.625, 7.44, 14.491], [8.602, 3.145, 15.405], [9.089, 2.843, 12.396], [1.665, 7.265, 18.178], [4.831, 7.342, 15.3], [0.32, 5.621, 15.801], [3.712, 8.025, 11.601], [8.027, 6.975, 12.705], [9.173, 0.084, 18.259], [6.474, 6.235, 15.182], [1.326, 8.488, 15.609], [8.23, 2.085, 19.575], [7.108, 10.032, 20.107], [3.918, 9.063, 15.717], [6.355, 3.672, 14.982], [2.398, 0.865, 14.307], [5.242, 9.169, 18.161], [2.267, 9.883, 16.141], [2.37, 5.298, 14.382], [0.336, 0.726, 18.343]]}, "structure_after_r2SCAN": {"cell_angstrom": [10.5, 10.5, 29.0], "elements": "O O O O O O Si O Si Si Si O O O O O Si Si Si O O O O O O Si Si Si O O O Si O O O O Si O O O O Si O O O O Si Si O O Si Si O O Si O O O O O Si Si Si Si O O O Si O O O Si O O Hf O O Hf Hf Hf O O O Hf O O O O Hf O O O Hf O O Hf O O O O Hf O Hf O O Hf O O O O O O Hf Hf Hf O Hf Hf O O O Hf Hf O Hf O O O Hf O Hf O O O O O O O O Hf Hf O O Hf Ti O O O Ti O Sr O O O O Sr O O Sr O O Ti Sr Ti", "tags": "01000110010010111010110110011101111010000110111101110000110000011010101022221112112112212212212122211122122221112211111112221112121121212122221111111111111111111111", "positions_angstrom": [[2.609, 7.785, 8.303], [5.886, 6.1, 11.375], [5.663, 5.964, 8.52], [4.306, 8.141, 6.355], [8.296, 1.01, 6.192], [6.647, 8.582, 11.472], [9.446, 1.19, 12.349], [8.242, 5.737, 7.515], [5.286, 4.387, 8.454], [9.266, 3.952, 11.286], [10.488, 8.053, 6.469], [6.395, 3.799, 7.445], [3.06, 10.208, 11.042], [2.153, 3.563, 5.735], [5.412, 3.884, 9.984], [0.901, 9.614, 9.598], [3.014, 1.238, 10.62], [8.825, 5.439, 6.029], [1.231, 8.116, 9.132], [3.838, 4.085, 7.792], [4.168, 1.488, 9.474], [9.915, 3.315, 9.962], [0.274, 1.742, 6.025], [5.779, 3.741, 12.694], [3.931, 2.734, 14.629], [6.728, 1.001, 6.522], [0.624, 3.317, 6.269], [1.085, 1.135, 14.602], [7.803, 6.927, 9.791], [8.608, 9.654, 10.019], [6.477, 1.127, 8.15], [5.394, 0.519, 9.168], [10.29, 5.15, 11.736], [6.232, 0.36, 10.539], [3.315, 2.079, 12.057], [6.797, 8.0, 7.539], [0.931, 3.362, 9.374], [1.538, 8.068, 5.951], [9.853, 0.628, 8.219], [2.889, 5.972, 6.28], [6.051, 10.086, 6.098], [1.203, 5.719, 11.11], [10.194, 0.875, 10.963], [4.785, 4.361, 5.375], [5.17, 0.675, 13.708], [1.776, 2.054, 9.843], [3.819, 1.539, 13.5], [10.012, 10.434, 9.667], [9.567, 6.902, 5.731], [1.67, 4.677, 9.963], [7.43, 9.968, 11.105], [7.216, 7.042, 11.304], [9.976, 4.324, 5.699], [4.895, 9.647, 8.42], [7.15, 6.618, 8.332], [6.222, 2.207, 5.538], [4.901, 3.424, 17.249], [1.1, 7.206, 10.433], [7.487, 4.775, 5.266], [0.604, 3.731, 7.823], [3.409, 4.463, 6.258], [5.507, 8.925, 7.101], [6.265, 3.812, 5.824], [6.145, 4.436, 11.346], [2.327, 5.966, 12.179], [0.049, 7.833, 8.121], [6.02, 1.703, 19.149], [2.859, 7.511, 6.72], [7.769, 4.448, 11.013], [9.984, 9.557, 6.12], [8.114, 0.235, 12.384], [9.77, 0.587, 6.612], [9.07, 3.016, 21.477], [2.077, 8.267, 21.484], [7.32, 9.68, 21.962], [3.82, 0.621, 23.491], [0.263, 4.389, 19.818], [3.302, 2.504, 16.62], [1.698, 2.88, 19.335], [5.572, 1.768, 23.065], [1.347, 2.66, 15.072], [3.948, 5.913, 16.138], [3.826, 8.312, 23.442], [8.978, 8.592, 19.331], [3.943, 0.494, 16.445], [2.074, 5.545, 21.674], [7.323, 5.871, 23.486], [4.424, 6.713, 13.635], [7.322, 4.43, 21.961], [2.073, 3.017, 21.48], [8.948, 4.384, 17.551], [5.575, 3.014, 21.478], [3.822, 9.68, 21.966], [3.141, 1.635, 18.502], [9.072, 8.265, 21.48], [5.562, 3.629, 19.222], [0.324, 5.871, 23.489], [5.571, 0.293, 21.677], [7.323, 0.622, 23.487], [3.754, 6.95, 19.649], [0.361, 6.961, 16.45], [9.819, 7.031, 18.259], [9.071, 1.768, 23.062], [3.824, 3.063, 23.436], [3.846, 9.63, 19.818], [2.074, 7.016, 23.066], [2.073, 0.295, 21.676], [0.322, 0.623, 23.489], [3.824, 5.869, 23.487], [3.649, 4.135, 19.773], [9.231, 7.55, 15.473], [6.438, 0.517, 16.817], [0.322, 9.682, 21.965], [3.823, 4.43, 21.96], [9.02, 5.349, 19.176], [10.433, 0.797, 13.561], [4.969, 0.24, 18.328], [3.492, 5.569, 18.062], [7.425, 4.174, 19.84], [7.677, 6.952, 19.527], [2.033, 9.533, 17.734], [5.573, 7.017, 23.062], [2.072, 1.768, 23.064], [0.322, 8.313, 23.44], [5.724, 7.558, 19.421], [5.523, 5.672, 18.53], [0.612, 1.203, 19.743], [9.072, 0.292, 21.674], [2.308, 8.325, 19.378], [5.571, 8.265, 21.478], [5.629, 10.12, 15.339], [0.937, 0.265, 15.964], [5.573, 5.542, 21.672], [0.413, 9.12, 19.831], [7.32, 8.314, 23.437], [2.214, 3.973, 17.561], [7.322, 3.064, 23.438], [0.33, 2.192, 17.65], [0.32, 3.064, 23.436], [0.322, 4.432, 21.962], [9.073, 7.017, 23.065], [9.073, 5.544, 21.674], [6.601, 8.48, 14.686], [10.184, 3.51, 16.209], [7.867, 7.186, 14.408], [8.805, 2.794, 15.219], [9.159, 2.775, 12.41], [1.915, 6.87, 17.939], [5.066, 7.008, 15.149], [0.532, 5.272, 15.571], [3.784, 7.946, 11.594], [8.181, 6.879, 12.593], [9.406, -0.337, 18.028], [6.748, 5.953, 15.096], [1.57, 8.115, 15.359], [8.472, 1.678, 19.328], [7.31, 9.593, 19.854], [4.128, 8.735, 15.42], [6.544, 3.444, 14.912], [2.552, 0.53, 14.088], [5.438, 8.737, 17.893], [2.479, 9.525, 15.895], [2.663, 4.932, 14.166], [0.56, 0.328, 18.108]]}, "run_times": ["melt and quench of 2 cells with the learned potential PET-MAD, 64 runs (164 atoms): 2,207 to 5,026 s each on 4 vCPUs (AMD EPYC, Intel Xeon).", "r²SCAN relaxation, 128 runs (164 atoms): 118 to 1,129 s each on 16 vCPUs (AMD EPYC, Intel Xeon).", "HSE06 single point, 4 runs (164 atoms): 443 to 894 s each on 16 vCPUs (AMD EPYC, Intel Xeon)."]}